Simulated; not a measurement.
{"formula": "TiNbO4", "space_group": "I4_1md", "property": "Bader charges", "method": {"name": "r²SCAN+U (U = 1.4 eV on Ti), with Bader's analysis of the density", "program": "our DFT code", "known_error": "In our tests on over 100 crystals, our DFT code's and VASP's mean charges of an element differed by 0.01 e in the median, and by about 0.3 e at most, in perchlorates, where our DFT code's match a calculation with all the electrons."}, "notes": ["A Bader charge is not an oxidation state: in a salt it's usually smaller, and in an alloy it also counts how the atoms share the space.", "Our own script averages the atoms' charges, and gives any maximum of the density on a bond between two like atoms of a non-metal or metalloid to those atoms.", "The remaining notes are on the crystal's structure and ground state.", "r²SCAN+U can choose the wrong magnetic order, or give one to a crystal that really has none.", "A U can give moments to a compound with one d electron that really has none, as it does the metal SrVO₃, and VO₂, whose ions really pair."], "values": {"mean_charges_e": {"Ti": 2.12, "Nb": 2.89, "O": -1.25}, "mean_basin_volumes_Å3": {"Ti": 8.2, "Nb": 8.9, "O": 12.8}}, "structure": {"cell": {"a": 6.679, "c": 6.141}, "sites": [["Ti", "4a", 0, 0, 0], ["Nb", "4a", 0, 0, 0.4875], ["O", "8b", 0, 0.1983, 0.7401], ["O", "8b", 0, 0.203, 0.2629]], "relaxed_in": "r²SCAN+U (U = 1.4 eV on Ti)", "starting_structure": "a guess, made by putting other elements into another crystal's structure, and relaxing or resizing it with learned potentials"}, "ground_state": {"method": "r²SCAN+U", "program": "our DFT code", "energy_above_hull_meV_per_atom": 0, "magnetic_order": "antiferromagnetic"}, "run_times": {"this_property": ["Our DFT code, r²SCAN+U single point with Bader charges (24 atoms, 384 k-points, spin-polarised): 3.0 min on 16 vCPUs (Intel Xeon)."]}}